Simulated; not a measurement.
{"fragment": "HN(CH3)2", "formula": "C2H7N", "face": "δ-Ni₂Si(100)", "about": "Part of a network of reactions for the thermal atomic layer deposition of Ni2Si on itself. The slab was cut from the crystal at rev-vdW-DF2's lattice (a = 5.016, b = 3.715, c = 7.040 Å), and is 6.9 Å thick, with its lowest 44% of atoms held and Ni outermost. In rev-vdW-DF2 it had the lowest surface energy, by only 1 to 3%, of 57 endings of 9 low-index faces that aren't polar, each in its smallest cell, at chemical potentials midway between those of the film's equilibria with its two neighbouring solids. In rev-vdW-DF2's tests of this slab with Cl, CO and an adatom, a finer k-mesh than the energies' moved an energy of adsorption by up to 0.007 eV (0.5%), a wider cell (where the site was the same) by 0.009 eV (0.7%), and more held layers by 0.07 eV (5.0%), where the percentages are of those energies' mean size. The film is taken to be this form of the crystal, though it may grow in another, or be amorphous.", "method": "Plane-wave PAW DFT. rev-vdW-DF2 made the structures and vibrations, from starts that learned potentials proposed, and r²SCAN+rVV10, optB88-vdW and RPBE are single points on those structures. optB88-vdW is close kin to rev-vdW-DF2, so their agreement shows little, and RPBE has no dispersion, so it binds large fragments too weakly. A star marks what is adsorbed. Each fragment is alone in its cell on a clean face, where a film that grows is crowded and rough. Energies are electronic, with no zero-point energy unless they say so. The slab is Ni48Si24, with its lowest 32 atoms held, in a cell of 1.05 nm² by 25 Å, with a dipole correction. Its k-mesh is 2×2 shifted for structures and 3×3 for energies, which are extrapolated from a Gaussian smearing of 0.2 eV. Each energy had a search for lower electronic states. rev-vdW-DF2's also tested for a magnet, and the other methods have spin only where it found one. Free molecules and solids were relaxed in rev-vdW-DF2 too, in cells and meshes of their own, and each method has one cutoff for them and the slab. Atoms count as bonded within 1.22 times the sum of their covalent radii plus 0.1 Å, and hollows of different stacking aren't told apart. Wavenumbers are with the slab held still, so by the reduced mass the stretch of a bond to one of its atoms is too low, by up to about half where that atom is much the lighter.", "search": "The learned potential PET-MAD relaxed 112 starts, which were made by docking it at random sites. It then tried 64 changes to the lowest. Another learned potential relaxed 144 more starts. DFT relaxed 5 of the proposed structures.", "known_errors": ["Against 9 binding energies of H, O and small molecules on Ru, Rh and Ir, derived from measurements, the mean absolute error was 0.33 eV (29% of the mean size) in rev-vdW-DF2, 0.49 (43%) in r²SCAN+rVV10, 0.33 (29%) in optB88-vdW and 0.29 (25%) in RPBE. In rev-vdW-DF2, all of them were too strong. RPBE's error is mostly that of NH₃ and two alkanes, which it binds too weakly or not at all. In rev-vdW-DF2, 7 differences between them of over 0.2 eV (0.61 on average) were 25% off, and 100% had the right sign. So rev-vdW-DF2 missed our pass mark (0.2 eV and 25%, with differences under 50% off and 85% right in sign). Trends between faces are barely tested. No measured case had a halogen, a precursor or a large ligand, or was on Mo or a compound.", "A random 75 early fragments were searched again, about three times as hard and from another seed. In rev-vdW-DF2 that found a state over 0.1 eV lower (3% of a mean formation energy) in 6 of them, by at most 0.8 eV. The larger ones among them had had about 50 to 65 starts on PET-MAD, where later ones have 112."], "adsorption_energy_eV": {"reaction": "HN(CH3)2(g) → HN(CH3)2*", "rev-vdW-DF2": -1.52, "r²SCAN+rVV10": -1.7, "optB88-vdW": -1.56, "RPBE": -0.76, "range": "0.94 eV, 68% of their mean size (0.18 eV without RPBE)", "signs": "agree"}, "formation_energy_eV": {"reaction": "2 CH4(g) + NH3(g) → HN(CH3)2* + 2 H2(g)", "rev-vdW-DF2": 0.37, "r²SCAN+rVV10": 0.42, "optB88-vdW": 0.32, "RPBE": 1.43, "range": "1.11 eV, 175% of their mean size (0.10 eV without RPBE)", "signs": "agree"}, "desorption": {"about": "Whole, by detailed balance with an ideal gas, assuming that every collision sticks with no barrier, on 15 sites a nm². It may react sooner. The adsorbate's atoms vibrate harmonically on a rigid slab, with imaginary modes and those under 50 cm⁻¹ raised to that, which understates the entropy of what is loosely bound.", "°C": [200, 300, 400], "rev-vdW-DF2_zero_point_change_on_adsorbing_eV": 0.08, "free_energy_of_adsorption_at_10_Pa_eV": {"rev-vdW-DF2": [-0.24, 0.01, 0.26], "r²SCAN+rVV10": [-0.41, -0.16, 0.08], "optB88-vdW": [-0.27, -0.02, 0.23], "RPBE": [0.52, 0.77, 1.02]}, "log10_rate_constant_per_s": {"rev-vdW-DF2": [1.6, 4.2, 5.9], "r²SCAN+rVV10": [-0.3, 2.6, 4.6], "optB88-vdW": [1.2, 3.9, 5.7], "RPBE": [9.6, 10.8, 11.6], "range": [9.9, 8.2, 7.0], "range_without_RPBE": [1.9, 1.6, 1.3]}}, "in_rev-vdW-DF2": {"bonded": "N to 1 Ni", "bonds_to_the_slab_Å": {"N5–Ni(s)": [2.01]}, "own_bonds_Å": {"C1–N5": 1.48, "N5–C7": 1.48}, "bader_charge_e": 0.12, "bader_charges_e": {"C1": 0.3, "N5": -0.95, "C7": 0.3}, "work_function_eV": {"clean": 4.95, "with_it": 3.9}, "d_band_centre_of_the_bonded_atoms_when_clean_eV": -1.33, "largest_move_of_a_slab_atom_Å": 0.09, "wavenumbers_cm-1": "45 53 58 195 214 250 262 381 433 881 962 995 1034 1105 1179 1224 1384 1397 1409 1423 1439 1442 1446 2910 2913 2988 2990 3022 3023 3351", "structure_Å": "C1 0.00 0.00 2.67; H2 -0.75 -0.73 2.34; H3 -0.29 0.99 2.28; H4 0.04 0.02 3.77; N5 1.31 -0.38 2.10; H6 1.99 0.35 2.36; C7 1.78 -1.66 2.67; H8 1.80 -1.62 3.78; H9 1.11 -2.46 2.35; H10 2.79 -1.88 2.30; Ni(s) 1.37 -0.33 0.09"}, "run_times": ["a search for a fragment's poses with the learned potential PET-MAD (82 atoms): 370 s on 16 vCPUs (Intel Xeon).", "relaxations with a learned potential, and not DFT (82 atoms): 20 s on one shared H100.", "rev-vdW-DF2 relaxation of a slab, 6 runs (72 to 82 atoms): 23 to 617 s each on 16 vCPUs (AMD EPYC, Intel Xeon).", "rev-vdW-DF2 single point on a slab, with a search for lower electronic states, 3 runs (72 to 82 atoms): 17 to 579 s each on 16 vCPUs (AMD EPYC, Intel Xeon).", "r²SCAN+rVV10 single point on a slab, with a search for lower electronic states, 2 runs (72 to 82 atoms): 100 to 228 s each on 16 vCPUs (AMD EPYC).", "optB88-vdW single point on a slab, with a search for lower electronic states, 2 runs (72 to 82 atoms): 37 to 54 s each on 16 vCPUs (AMD EPYC).", "RPBE single point on a slab, with a search for lower electronic states, 2 runs (72 to 82 atoms): 30 to 46 s each on 16 vCPUs (AMD EPYC, Intel Xeon).", "rev-vdW-DF2 force constants of an adsorbate by finite differences in the DFT code, 2 runs (82 atoms): 532 to 577 s each on 16 vCPUs (AMD EPYC)."]}